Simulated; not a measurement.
{"formula": "HfMn2", "space_group": "P6_3/mmc", "property": "relaxed structure and ground state", "method": {"name": "r²SCAN+rVV10", "program": "dft", "spin_orbit_shift_from": {"band gap": "r²SCAN+rVV10+SOC", "formation energy": "r²SCAN+rVV10+SOC"}, "in_general": "The crystal is relaxed with density functional theory in a plane-wave PAW code, using r²SCAN+rVV10, with spin. That is r²SCAN, a meta-GGA functional, with the nonlocal rVV10 term for dispersion forces. DFT starts from a learned potential's guess (PET-MAD or PET-OMat) where that lies near the starting structure, and from the starting structure too where the guess goes far. A few collinear magnetic orders are tried wherever a moment survives, and the relaxation keeps the starting symmetry unless such an order lowers it. All this is at 0 K, for perfectly ordered crystals, without zero-point energy, spin–orbit coupling or a Hubbard U.", "caveats": ["In our tests, without rVV10, r²SCAN made most magnetic metals' net moments too large, a few by over half. A weak moment can be several times too large, and even a large one may not be real.", "In tests, the formation energies of hafnium's oxides and nitrides differed by up to 0.07 eV per atom between programs that used the same functional."]}, "notes": ["In our tests, without rVV10, r²SCAN made most magnetic metals' net moments too large, a few by over half. A weak moment can be several times too large, and even a large one may not be real."], "caution": "Some of these results are doubtful; see the notes after them.", "values": {"volume_Å3_per_atom": 15.57, "density_g_per_cm3": 10.25, "formation_energy_eV_per_atom": -0.207, "cohesive_energy_eV_per_atom": 4.74, "band_gap_eV": 0.0, "formation_energy_with_spin_orbit_eV_per_atom": -0.211, "band_gap_with_spin_orbit_eV": 0.0, "magnetic_order": "antiferromagnetic", "net_spin_moment_μB_per_formula_unit": 0.0, "largest_atomic_spin_moment_μB": 3.1}, "structure": {"cell": {"a": 5.125, "c": 8.215}, "sites": [["Hf", "4f", "1/3", "2/3", 0.0679], ["Mn", "2a", 0, 0, 0], ["Mn", "6h", 0.8289, 0.6578, 0.25]], "relaxed_in": "r²SCAN+rVV10", "starting_structure": "a measured one from the Crystallography Open Database", "before_relaxation": {"space_group": "P6_3/mmc", "cell": {"a": 4.995, "c": 8.213}, "sites": [["Hf", "4f", "1/3", "2/3", 0.063], ["Mn", "2a", 0, 0, 0], ["Mn", "6h", 0.833, 0.666, 0.25]]}}, "measured": ["Measured at an unlisted temperature: a = 4.995 Å and c = 8.213 Å (Wernick and Haszko, Journal of Physics and Chemistry of Solids 18, 207, 1961; COD 1523075). The relaxed volume is 5.3% larger. In the measured cell, the relaxed fractional coordinates put every atom within 0.04 Å of its measured place."], "notes_on_the_results": {"notes": ["Relaxed HfMn₂: space group P6_3/mmc, 12 atoms in the primitive cell, 15.57 Å³ per atom, 10.25 g/cm³", "Neighbours: Hf has 12 Mn (6 at 2.97, 3 at 2.98 and 3 at 3.01 Å) and 4 Hf (1 at 2.99 and 3 at 3.16 Å). Mn1 has 6 Mn at 2.55 Å and 6 Hf at 3.01 Å [icosahedron]. Mn2 has 6 Mn (2 at 2.50, 2 at 2.55 and 2 at 2.63 Å) and 6 Hf (4 at 2.97 and 2 at 2.98 Å) [icosahedron].", "Formation energy: −0.207 eV per atom, from hcp Hf (space group P6_3/mmc) and antiferromagnetic δ-Mn (space group Im-3m, lower in r²SCAN+rVV10 than its usual form).", "Magnetism: antiferromagnetic, with no net moment. Spins are opposed in 2/3 of the Mn2–Mn2 pairs at 2.50 Å and in all of the Mn1–Mn2 pairs at 2.55 Å. The moments within atomic spheres, whose radii are about 0.4 of each atom's shortest bond and so grow with it, are Hf ±0.21; Mn1 ±3.10; Mn2 ±3.02 and ±2.91 μB.", "This is the lowest state found from 41 collinear starts. On one structure close to the final one, rougher runs with fewer k-points give the states these energies in meV per Mn, by the share of pairs that are opposed: this order (2/3 of Mn2–Mn2 at 2.50 Å, all of Mn1–Mn2 at 2.55 Å and none of Mn2–Mn2 at 4.38 Å), −224; none of Mn2–Mn2 at 2.50 Å, all of Mn1–Mn2 at 2.55 Å and none of Mn2–Mn2 at 4.38 Å, −161; 2/3 of Mn2–Mn2 at 2.50 Å, 2/3 of Mn1–Mn2 at 2.55 Å and 2/3 of Mn2–Mn2 at 4.38 Å, −150; parallel on Mn1 and Mn2 with Hf opposed, 0. With each relaxed and with the full k-points, this state lies 209 meV per Mn below parallel spins. The list leaves out further states, from −144 up.", "By our own fit to the orders' energies, the couplings compete. So a non-collinear order, which this search leaves out, may be lower.", "This order strains the crystal by up to 1.3% and shifts atoms by up to 0.06 Å, which is averaged out in the structure above.", "Band gap (r²SCAN+rVV10): none, so it is a metal. The density of states at the Fermi level, averaged over about 0.1 eV, is 0.49 per eV per atom.", "In r²SCAN+rVV10 it is a metal with spin–orbit coupling and without it. The coupling hardly changes the density of states at the Fermi level.", "Spin moments in μB with the coupling (and without it, on the same k-mesh), started from the ground state's own along c: Hf 0.21 (0.22), Mn 2.92 to 3.11 (2.92 to 3.11). Orbital moments aren't counted.", "In r²SCAN+rVV10 the coupling lowers the formation energy by 0.004 eV per atom, to −0.211."], "on_the_method": {"caveats": ["By our own fit to the orders' energies, the couplings compete. So a non-collinear order, which this search leaves out, may be lower."]}}, "run_times": {"this_calculation": ["r²SCAN+rVV10 single point, 6 runs (12 atoms, spin-polarised): from 28 s to 41 s (both of those: 245 k-points, light settings) on 4 vCPUs, summing to 3.5 min.", "r²SCAN+rVV10 single point, 3 runs (spin-polarised, light settings): from 89 s (12 atoms, 245 k-points) to 9.5 min (24 atoms, 160 k-points) on 16 vCPUs, summing to 19 min.", "r²SCAN+rVV10 relaxation, 12 runs (spin-polarised): from 8 s (12 atoms, 245 k-points, 4 steps) to 2.5 min (12 atoms, 320 k-points, 8 steps) on 16 vCPUs, summing to 14 min.", "r²SCAN+rVV10 single point, 8 runs (12 atoms): from 7 s (245 k-points, light settings) to 3.5 min (245 k-points, spin-polarised, light settings) on 4 vCPUs, summing to 5.0 min.", "r²SCAN+rVV10 single point, 33 runs (spin-polarised): from 7 s (12 atoms, 245 k-points, light settings) to 85 s (24 atoms, 120 k-points, light settings) on 16 vCPUs, summing to 14 min.", "r²SCAN+rVV10 single point with band energies (24 atoms, 224 k-points, bands at 135 k-points, spin-polarised): 94 s on 16 vCPUs (Intel Xeon).", "r²SCAN+rVV10 single point with density of states (24 atoms, 54 k-points, 432-point k-mesh for the density of states, spin-polarised): 37 s on 16 vCPUs (Intel Xeon).", "r²SCAN+rVV10+SOC single point with density of states (24 atoms, 54 k-points, 432-point k-mesh for the density of states): 17 min on 16 vCPUs (AMD EPYC).", "Together these used 18 vCPU-hours."]}}